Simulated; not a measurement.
{"formula": "SrCoWO6", "space_group": "C2", "property": "refractive index and optical absorption", "method": {"name": "r²SCAN+U by independent particles, moved to HSE06's gap, without excitons, local fields, phonons or spin–orbit coupling", "program": "dft", "known_error": "We have no test on magnets, and in our tests on 54 other crystals with direct gaps over 1.2 eV, it missed the refractive index measured below the gap by 3% on average."}, "notes": ["In a magnet one shift for all transitions is crude, and those within an ion's own shell, which colour many such crystals, are missing. If p, d or f levels of W form a band edge, spin–orbit coupling mixes them, which can brighten a weak or forbidden transition, though not one that parity forbids, and can shrink the spread between polarisations.", "The onsets share the error of HSE06's gap. In our tests on 44 magnetic insulators of 3d metals, HSE06 missed the measured gap, mostly an edge of absorption, by 0.7 eV on average, and was usually too wide.", "The remaining notes are on the crystal's structure and ground state.", "The crystal's structure is within 0.1 Å of space group P312.", "In our tests on oxides, the gap in r²SCAN with a U missed measured ones by 0.5 eV on average, and was about as often too wide as too narrow.", "r²SCAN+U can choose the wrong magnetic order, or give one to a crystal that really has none.", "With a U, an order of the d orbitals can distort a crystal far more than it really does."], "caution": "The crystal's structure or ground state is in some doubt; see the notes after the results.", "values": {"refractive_index_at_long_wavelengths": 2.22, "electronic_permittivity": 4.93, "refractive_index_at_589_nm": 2.35, "refractive_index_at_589_nm_by_polarisation": {"at 12° from c": 2.15, "at 12° from a": 2.42, "along b": 2.47}, "birefringence_at_long_wavelengths": 0.249, "birefringence_at_589_nm": 0.326, "abbe_number": 11, "onset_of_direct_absorption_at_1_per_μm_eV": 3.17, "onset_above_band_gap_eV": 0.13, "onset_of_direct_absorption_at_10_per_μm_eV": 3.28, "direct_absorption_at_589_nm_per_μm": 0, "efficiency_of_an_ideal_solar_cell_0.5_μm_thick_by_direct_absorption_percent": 2.8}, "structure": {"cell": {"a": 5.07, "b": 8.701, "c": 5.371, "beta": 90.54}, "sites": [["Sr", "2a", 0, 0, 0], ["Co", "2b", 0, 0.6697, 0.5], ["W", "2b", 0, 0.3324, 0.5], ["O", "4c", 0.114, 0.5036, 0.6977], ["O", "4c", 0.1871, 0.8057, 0.6977], ["O", "4c", 0.1957, 0.1925, 0.7009]], "relaxed_in": "r²SCAN+U (U = 2.3 eV on Co and 3 eV on W)", "starting_structure": "a calculated one from the Alexandria database"}, "ground_state": {"method": "r²SCAN+U", "program": "dft", "energy_above_hull_meV_per_atom": 130, "magnetic_order": "antiferromagnetic"}, "notes_on_the_results": {"notes": ["Every transition is moved up by 1.16 eV, which makes the least direct gap 3.17 eV, as in HSE06. The band gap in HSE06 is 3.04 eV, and without phonons nothing is absorbed between the two.", "The transition across r²SCAN+U's least direct gap is weak: its Kane energy 2|p|²/m is 0.14 eV, as a mean over polarisations. The first transition at that point whose mean Kane energy is 1 eV or more lies 2.76 eV higher.", "Some polarisation reaches 1 per μm at 3.17 eV, and at 3.25 eV all of them do, a spread of 0.08 eV. The first polarisation lies along a and the last at 5° from c, 84° apart.", "Up to 10 eV, the mean ε₂, smoothed by 0.1 eV, has peaks of 6.0 at 4.4 eV and 5.4 at 5.9 eV.", "Sunlight (AM1.5G) offers 1.6 mA/cm² above the band gap of 3.04 eV, of which a film 500 nm thick on a mirror, with no reflection at its front, absorbs 1.1 by direct transitions. With only the radiative loss of a perfect absorber with that gap, a film's efficiency would be 2.8%.", "The remaining notes are on the crystal's structure and ground state.", "The crystal's relaxation began in space group P312 with 9 atoms in the primitive cell, and didn't keep that symmetry."]}, "run_times": {"this_property": ["HSE06 single point with band energies (18 atoms, 36 k-points, bands at 5 k-points, spin-polarised): 87 s on 16 vCPUs (Intel Xeon).", "r²SCAN+U single point with independent-particle optics (18 atoms, 180 k-points, 45-point k-mesh for the optics, 160 bands, k·p interpolation between the k-points, spin-polarised): 77 s on 16 vCPUs (AMD EPYC).", "r²SCAN+U single point with independent-particle optics (18 atoms, 180 k-points, 1 k-point for the optics, 56 empty bands, spin-polarised): 74 s on 16 vCPUs (AMD EPYC).", "Together these used 63 vCPU-minutes."]}}